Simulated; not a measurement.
{"formula": "Pd2RhSe6", "space_group": "C2/m", "property": "plasma frequency and Fermi velocity", "method": {"name": "r²SCAN+rVV10", "program": "The DFT code and BoltzTraP2 26.3.1", "known_error": "In our tests on 28 metals, its plasma frequencies missed the measured ones by 13% in the median and were mostly too high, most of all in the magnets Fe and FeSn, at 1.7 and 2.6 times the measured."}, "notes": ["BoltzTraP2 interpolated the bands from 296 irreducible k-points. The sums over the Fermi surface are at 300 K, without spin–orbit coupling. The plasma frequency is Drude's, unscreened. All electrons are taken to have one mean free path λ, which isn't calculated. Correlations that make electrons heavier are left out."], "values": {"plasma_frequency_eV": 2.58, "rms_fermi_velocity_1e5_m_per_s": 4.65, "resistivity_times_mean_free_path_1e-16_ohm_m2": 37.9, "lowest_plasma_frequency_eV": 1.25, "highest_plasma_frequency_eV": 3.28, "resistivity_times_mean_free_path_along_best_axis_1e-16_ohm_m2": 24.2, "resistivity_times_mean_free_path_along_worst_axis_1e-16_ohm_m2": 122}, "structure": {"cell": {"a": 10.807, "b": 3.756, "c": 11.11, "beta": 121.17}, "sites": [["Pd", "4i", 0.3321, 0, 0.6673], ["Rh", "2a", 0, 0, 0], ["Se", "4i", 0.0977, 0, 0.4358], ["Se", "4i", 0.234, 0, 0.2253], ["Se", "4i", 0.4351, 0, 0.1039]], "relaxed_in": "r²SCAN+rVV10", "starting_structure": "a calculated one from the Alexandria database"}, "ground_state": {"method": "r²SCAN+rVV10", "program": "dft", "energy_above_hull_meV_per_atom": 59, "magnetic_order": "none"}, "notes_on_the_results": {"notes": ["The plasma frequency is 3.28 eV along b, 2.78 at 14° from c and 1.25 at 14° from the normal to the bc plane, with a root mean square of 2.58. On their own k-mesh, these sums have 0.25 states per eV and atom at the Fermi level.", "The resistivity times λ is 24.2 × 10⁻¹⁶ Ω m² along b, 33.7 at 15° from c and 122 at 15° from the normal to the bc plane, with a harmonic mean of 37.9."]}, "run_times": {"this_property": ["r²SCAN+rVV10 single point with band energies, 3 runs (9 atoms, 288 k-points): from 18 s (bands at 128 k-points) to 28 s (bands at 320 k-points) on 16 vCPUs (AMD EPYC), summing to 69 s.", "BoltzTraP2, band interpolation and Boltzmann transport, 2 runs (9 atoms, 4 bands): 3 s (128 irreducible k-points) and 3 s (296 irreducible k-points) on 4 vCPUs (AMD EPYC).", "Together these used 19 vCPU-minutes."]}}